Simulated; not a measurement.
{"formula": "Rb3Tl3HgCl8", "space_group": "R-3m", "property": "effective masses", "method": {"name": "r²SCAN+rVV10 without spin–orbit coupling or phonons, as the bare bands' conductivity masses, averaged over each edge's carriers at 300 K", "program": "The DFT code and BoltzTraP2 26.3.1", "known_error": "We have no test on bands as narrow as its holes', whose masses depend strongly on the functional, and whose real carriers often hop as small polarons, while in our tests the electrons' masses of 12 semiconductors were 8% off HSE06's."}, "notes": ["A carrier's mass is the harmonic mean over directions.", "The distance to the next band is the least at one k-point, among the states within 0.1 eV of the edge.", "Spin–orbit coupling splits a degenerate valence top, and can make the holes' density-of-states mass lighter.", "Coordinates of k are in the reciprocal axes of the conventional cell.", "The remaining notes are on the crystal's structure and ground state.", "Without spin–orbit coupling, the gap in r²SCAN+rVV10 of a halide of Tl or Pb is typically about 10% too narrow."], "values": {"electron_mass_mₑ": 1.4, "electron_masses_by_direction_mₑ": {"in the ab plane": 1.3, "along c": 1.8}, "electron_density_of_states_mass_mₑ": 1.3, "effective_density_of_conduction_states_at_300_K_per_cm3": 3.9e+19, "conduction_bottom_at": "Γ", "distance_to_the_next_conduction_band_eV": 1.3, "hole_mass_mₑ": 3.3, "hole_masses_by_direction_mₑ": {"in the ab plane": 4.8, "along c": 2.1}, "hole_density_of_states_mass_mₑ": 5.7, "effective_density_of_valence_states_at_300_K_per_cm3": 3.4e+20, "valence_top_at": "zone-boundary point k = (0, 0, 1.5)", "distance_to_the_next_valence_band_eV": 0.0}, "structure": {"cell": {"a": 9.086, "c": 21.875}, "sites": [["Rb", "9d", 0.5, 0, 0.5], ["Tl", "9e", 0.5, 0, 0], ["Hg", "3b", 0, 0, 0.5], ["Cl", "6c", 0, 0, 0.2513], ["Cl", "18h", 0.1404, 0.8596, 0.572]], "relaxed_in": "r²SCAN+rVV10", "starting_structure": "a calculated one from the Alexandria database"}, "ground_state": {"method": "r²SCAN+rVV10", "program": "dft", "energy_above_hull_meV_per_atom": 54, "magnetic_order": "none"}, "notes_on_the_results": {"notes": ["Two bands meet at the valence top, to within 5 meV."]}, "run_times": {"this_property": ["r²SCAN+rVV10 single point with band energies, 5 runs (15 atoms, 3×3×3 k-mesh): from 10 s (bands at 19 k-points) to 50 s (bands at 320 k-points) on 16 vCPUs, summing to 1.9 min.", "BoltzTraP2, band interpolation and Boltzmann transport (15 atoms, 6 bands, 268 irreducible k-points): 2 s on 4 vCPUs (AMD EPYC).", "Together these used 31 vCPU-minutes."]}}